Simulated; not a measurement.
{"formula": "AgCuAl2Te4", "space_group": "I-42m", "property": "dielectric response", "method": {"name": "r²SCAN perturbation theory for the field, and r²SCAN+rVV10 finite displacements for the vibrations, at 0 K", "program": "dft"}, "notes": ["In our tests on crystals that have gaps under 1.5 eV and no Pb or Bi, the electronic permittivity was up to 40% off.", "Our six compounds of Cu had electronic permittivities 15 to 38% too high.", "The indices and the reflectance, at normal incidence, hold well below the gap and above the vibrations, and the polarisability is by Clausius and Mossotti's relation. A single permittivity is a mean over directions, and the single index and the reflectance follow from the mean electronic permittivity. The principal indices are listed lowest first, and the birefringence is their spread.", "Tensors have x along a and y in the plane of a and b, and a Born tensor is that of the atom at its site's listed position, with a row for each direction of the field.", "The listed frequencies are harmonic, at Γ and transverse, with each degenerate set given once. Stability away from Γ wasn't calculated.", "The static permittivity is for a cell that keeps its shape, so it leaves out any part from a piezoelectric strain.", "The values leave out spin–orbit coupling.", "The remaining notes are on the crystal's structure and ground state.", "r²SCAN+rVV10 puts Cu's and Ag's filled d levels too high, so such a compound's gap is typically 0.6 to 1.1 eV too narrow, and can close.", "With spin–orbit coupling a gap in r²SCAN+rVV10 is usually too narrow, so it needn't be nearer the real one than the gap without."], "caution": "Some of these results are doubtful; see the notes after them.", "structure": {"cell": {"a": 6.072, "c": 12.382}, "sites": [["Ag", "2a", 0, 0, 0], ["Cu", "2b", 0, 0, 0.5], ["Al", "4d", 0, 0.5, 0.25], ["Te", "8i", 0.2368, 0.2368, 0.3747]], "relaxed_in": "r²SCAN+rVV10", "starting_structure": "a calculated one from the Alexandria database"}, "values": {"static_permittivity": 9.88, "electronic_permittivity": 8.17, "ionic_permittivity": 1.71, "refractive_index": 2.86, "principal_refractive_indices": [2.835, 2.835, 2.904], "birefringence": 0.069, "reflectance_below_the_gap": 0.232, "electronic_polarisability_Å3_per_formula_unit": 38.4, "static_permittivity_tensor": [[10.0, 0, 0], [0, 10.0, 0], [0, 0, 9.54]], "electronic_permittivity_tensor": [[8.04, 0, 0], [0, 8.04, 0], [0, 0, 8.43]], "born_charges_e": [{"site": "Ag", "mean": 0.93, "tensor": [[0.91, 0, 0], [0, 0.91, 0], [0, 0, 0.97]]}, {"site": "Cu", "mean": 0.79, "tensor": [[0.75, 0, 0], [0, 0.75, 0], [0, 0, 0.88]]}, {"site": "Al", "mean": 2.44, "tensor": [[2.64, -0.04, 0], [0.04, 2.64, 0], [0, 0, 2.03]]}, {"site": "Te", "mean": -1.65, "tensor": [[-1.74, 0.67, 0.01], [0.67, -1.74, 0.01], [-0.03, -0.03, -1.48]]}], "infrared_active_frequencies_cm-1": [47, 52, 76, 133, 139, 164, 180, 276, 301, 343], "permittivity_that_each_adds": [0.01, 0.0, 0.01, 0.14, 0.06, 0.09, 0.01, 1.16, 0.0, 0.22], "other_optical_frequencies_cm-1": [86, 133, 136, 146, 274], "highest_polar_longitudinal_frequency_cm-1": 356}, "ground_state": {"method": "r²SCAN+rVV10", "program": "dft", "energy_above_hull_meV_per_atom": 22, "magnetic_order": "none"}, "notes_on_the_results": {"notes": ["The least direct gap is only 1.03 eV in r²SCAN, whose gaps are usually too narrow, so the electronic permittivity and the figures that follow from it may be too large. In our tests r²SCAN's ε∞ was 7% above measurement in GaAs, but 29% in Cu₂O, whose band edge has d states.", "Of the 1.71 that the ions add to the mean permittivity, 1.16 comes from the vibration at 276 cm⁻¹ (kinetic energy 82% Al and 18% Te) and 0.22 from that at 343 cm⁻¹ (91% Al). The lowest vibration that adds 0.1 or more is at 133 cm⁻¹ (37% Ag, 35% Te and 28% Cu), and adds 0.14. The polar vibrations' mean frequency, weighted by what each adds and taken over inverse squares, is 230 cm⁻¹. That leaves out those under 133 cm⁻¹, which together add only 0.03.", "The lowest optical vibration's kinetic energy is 59% Te and 30% Ag, and the highest one's 91% Al."], "on_the_method": {"known_error": "In our tests against measurements, in r²SCAN, electronic permittivities over 5, in transition metals' compounds, were typically 16% too high (12 crystals), and static ones under 20 in those compounds were 13% off (10, mostly measured at room temperature)."}}, "run_times": {"this_property": ["r²SCAN+rVV10 finite-difference Γ-point phonons with their ground state (8 atoms, 5×5×5 k-mesh): 49 s on 16 vCPUs (AMD EPYC).", "r²SCAN DFPT permittivity and Born charges with their ground state (8 atoms, 5×5×5 k-mesh, 9×9×9 k-mesh for the density and further k-points of its own for the field's response): 2.3 min on 16 vCPUs (AMD EPYC).", "Together these used 50 vCPU-minutes."]}}